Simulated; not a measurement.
{"formula": "Y4GaSbTe2", "space_group": "P2/m", "property": "Mössbauer parameters", "of": {"nucleus": "121Sb"}, "method": {"name": "r²SCAN+rVV10", "program": "dft", "known_error": "In our tests its isomer shifts missed 16 measured ones by 0.5 mm/s on average, and its quadrupole couplings missed 83 measured ones of various elements, three of them Sb's, by 10% in the median."}, "notes": ["The parameters are for atoms at rest. Velocities are for the γ ray of 37.13 keV. The coupling is eQVzz, for the ground level's tabulated quadrupole moment Q of −543 mb (Stone, IAEA, INDC(NDS)-0833, 2021).", "The isomer shift is against InSb, from the density at the nucleus by a straight line that is fitted to the measured shifts of 16 sites. In our tests that line put InSb itself at +0.47 mm/s, and not at zero. How well it ranks similar crystals hasn't been tested.", "Spin–orbit coupling is left out, which can move the gradients at and beside Sb and Te. In our tests it moved some heavy elements' by next to nothing, and Bi's in Bi₂Se₃ by over half."], "structure": {"cell": {"a": 7.517, "b": 4.247, "c": 7.557, "beta": 108.71}, "sites": [["Y", "2m", 0.2432, 0, 0.7697], ["Y", "2n", 0.2342, 0.5, 0.2293], ["Ga", "1a", 0, 0, 0], ["Sb", "1e", 0.5, 0.5, 0], ["Te", "1f", 0, 0.5, 0.5], ["Te", "1g", 0.5, 0, 0.5]], "relaxed_in": "r²SCAN+rVV10", "starting_structure": "a calculated one from the Alexandria database"}, "values": {"sites": {"Sb": {"isomer_shift_mm_per_s": 1.57, "quadrupole_coupling_mm_per_s": -0.9, "Vzz_1e21_V_per_m2": 2.06, "asymmetry": 0.01, "Vzz_axis": "at 49° to its shortest bond (to Y)"}}}, "ground_state": {"method": "r²SCAN+rVV10", "program": "dft", "energy_above_hull_meV_per_atom": 27, "magnetic_order": "none"}, "notes_on_the_results": {"notes": ["By Löwdin's projections, Sb's valence shell holds 1.50 s and 3.99 p electrons, of which the p orbital along the axis of Vzz holds 1.34 electrons, and the two across it 1.32 each on average. These counts move charge from anions to cations, so they compare only between sites with like neighbours, and to about 0.03 electron. In our tests an imbalance of under 0.2 electron followed the gradient poorly. In a few test crystals an s electron was worth about −19 mm/s of shift, and a p electron +1."]}, "run_times": {"this_property": ["r²SCAN+rVV10 single point with electric field gradients, 2 runs (8 atoms): 17 s (864 k-points) and 38 s (1,760 k-points) on 16 vCPUs (AMD EPYC).", "r²SCAN+rVV10 single point (8 atoms, 384 k-points): 18 s on 16 vCPUs (AMD EPYC).", "Together these used 19 vCPU-minutes."]}}